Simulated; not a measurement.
{"formula": "CrRuRhSi", "space_group": "F-43m", "property": "Mössbauer parameters", "of": {"nucleus": "99Ru"}, "method": {"name": "r²SCAN", "program": "dft", "known_error": "In our tests its isomer shifts missed 11 measured ones by 0.06 mm/s on average, of a range of 1.9."}, "notes": ["The parameters are for atoms at rest. Velocities are for the γ ray of 89.4 keV. The coupling is eQVzz, for the excited level's tabulated quadrupole moment Q of +231 mb (Stone, IAEA, INDC(NDS)-0833, 2021).", "The hyperfine field rests on the calculated magnetic order, leaves out its orbital and dipolar parts, which can be as large, and isn't given as a value. In our tests on two oxides, with parallel spins, it was 0.9 and 2.9 times the measured one.", "The isomer shift is against Ru metal, from the density at the nucleus by a straight line that is fitted to the measured shifts of 11 sites. Four of those are complex ions, which we calculated in salts of our own choice. We haven't compared this nucleus's calculated couplings with measured ones.", "The gradients are those of the magnetic state, whose order, uneven filling of the orbitals or slight distortion can give a site a gradient or an asymmetry that the structure's symmetry forbids.", "A range runs over a site's atoms, which the magnetic state makes differ.", "The remaining notes are on the crystal's structure and ground state.", "r²SCAN puts the magnetic metals Cr, Fe and Co too low in energy beside many of their compounds, so one that has been made can seem unstable, most of all where that element is among its competing phases.", "r²SCAN can give a metal moments that are too large, or that the real one lacks, and can choose the wrong order."], "caution": "The crystal's structure or ground state is in some doubt; see the notes after the results.", "values": {"sites": {"Ru": {"isomer_shift_mm_per_s": -0.38, "quadrupole_coupling_mm_per_s": {"from": -0.07, "to": 0.18}, "Vzz_1e21_V_per_m2": {"from": -0.92, "to": 2.28}, "asymmetry": 0, "Vzz_axis": "along ⟨111⟩ (along its bonds to Cr and Si)", "contact_hyperfine_field_T": null}}}, "structure": {"cell": {"a": 5.919}, "sites": [["Cr", "4a", 0, 0, 0], ["Ru", "4c", 0.25, 0.25, 0.25], ["Rh", "4d", 0.75, 0.75, 0.75], ["Si", "4b", 0.5, 0.5, 0.5]], "relaxed_in": "r²SCAN", "starting_structure": "a calculated one from the Alexandria database"}, "ground_state": {"method": "r²SCAN", "program": "dft", "energy_above_hull_meV_per_atom": 65, "magnetic_order": "antiferromagnetic"}, "notes_on_the_results": {"notes": ["At Ru the calculation gives a contact hyperfine field of size 4.5 to 8.5 T.", "By Löwdin's projections, Ru's d orbitals hold 7.52 electrons, and dxy + dx²−y² − (dxz + dyz)/2 − dz² is +0.06, with z along the axis of Vzz. These counts move charge from anions to cations, so they compare only between sites with like neighbours, and to about 0.03 electron. A positive imbalance makes Vzz more positive, but uneven p orbitals, which aren't counted, often outweigh it.", "The structure's symmetry would allow no gradient at Ru, but the magnetic order, or a distortion too slight to be shown, breaks that symmetry.", "The remaining notes are on the crystal's structure and ground state.", "In its magnetic order, a distortion shifts atoms by up to 0.05 Å, which is averaged out in the structure that is given."]}, "run_times": {"this_property": ["r²SCAN single point with electric field gradients, 2 runs (16 atoms, spin-polarised): 28 s (432 k-points) and 1.7 min (1,024 k-points) on 16 vCPUs.", "r²SCAN single point (16 atoms, 1,024 k-points, spin-polarised): 1.9 min on 16 vCPUs (Intel Xeon).", "Together these used 66 vCPU-minutes."]}}